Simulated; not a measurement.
{"subject": "Segregation of Pd to the coincidence interface of Cu(111) with N-terminated wurtzite AlN(000-1)", "series": ["Guests at the coincidence interface of Cu(111) with N-terminated wurtzite AlN(000-1), in which the guest changes", "Pd at the interfaces of Cu (fcc), in which the other material or the faces that meet changes"], "method": "Plane-wave PAW r²SCAN, at a cutoff of 510 eV, with no spin–orbit coupling, zero-point energy or entropy. The periodic cell has 160 sites and one guest for every 0.72 nm² of the interface, 9.1 Å from its images. Its size is fixed, and its second interface, whose atoms are held, is 14.5 Å away across the Cu. The learned potential PET-MAD proposed forms at the interface from 24 starts. r²SCAN relaxed 7 of those forms, mostly the likeliest to be lowest. The perfect crystal, in a cell of 108 sites, was searched likewise. The starts had the guest both on sites and in holes, and an atom that it replaces goes to the perfect crystal. A guest beside a vacancy wasn't tried, and a large one may lie lower there. Nor was it tried on the sites of the AlN or inside that, where it may lie lower. Relaxations ran to 0.015 eV/Å, looser than the program's default, on 6 k-points with a Gaussian smearing of 0.25 eV. Each energy is a single point on 34 k-points, at a smearing of 0.15 eV, with a search for lower electronic states, extrapolated to no smearing. In those the program solves a few k-points and interpolates to the rest, which isn't its default, and the search's trials take a coarser mesh. The other cells' meshes are about as dense. The other methods are such single points on r²SCAN's lowest structures, scaled to their own volume of Cu: PBEsol (480 eV, lengths × 0.9964) and RPBE (480 eV, lengths × 1.0269). Neighbours are an element's atoms up to 1.25 times as far as its nearest. A segregation energy is a form's energy less that of the guest's lowest form in the perfect crystal, so a negative one means that the interface binds it. Whether the guest would dissolve or precipitate isn't tested.", "known_errors": "In our tests on 6 cases at interfaces, twice the area moved the lowest segregation energy by 0.04 eV on average (8% of the mean size, and at most 0.11 eV), and the change in the work of separation by 0.07 eV on average (8% of the mean size, and at most 0.18 eV). Harder searches on other potentials found a form over 0.05 eV lower, in the bulk or at the interface, in none of 20 random cases, and on the faces in 4 of 20. None of those tests had a compound wire or SiO2. ", "lab_check": "Too few measurements could be compared to pass or fail our segregation energies at interfaces. Against the only one, a loosely measured enthalpy at Al's interface with Al₂O₃, r²SCAN bound the guest too weakly, by 57% of the measured size.", "clean_interface": {"method": "r²SCAN", "surface_cells_of_wire_and_partner": [13, 9], "angle_between_their_shortest_lattice_vectors_deg": 13.9, "wire_strain_percent": 0, "partner_principal_strains_percent": [-2.2, -2.2], "wire_thickness_A": 14.5, "partner_thickness_A": 10.3, "wire_atoms_in_a_full_layer": 13, "wire_atoms_added_at_the_interface": -3, "wires_outer_layers": [{"atoms": 10, "spacing_from_the_partners_first_layer_A": 1.85}], "pairs_across_the_interface": {"Cu-Al": {"shortest_A": 2.76, "within_3.04_A": {"pairs_per_nm2": 25.0, "mean_A": 2.9}}, "Cu-N": {"shortest_A": 1.92, "within_2.44_A": {"pairs_per_nm2": 16.7, "mean_A": 2.06}}}, "work_of_separation_J_m2": 4.02, "parted_face": "The faces keep the interface's own arrangement or number of atoms, so they aren't both perfect.", "work_of_adhesion_against_a_perfect_face_J_m2": 3.29, "work_of_parting_one_layer_within_the_wire_J_m2": 3.4, "found_by": "learned potentials' searches over translations and the number of the wire's atoms, with the lowest forms relaxed in r²SCAN. The orientation and termination were chosen, and the interface was kept sharp."}, "in_the_perfect_crystal": [{"form": "in place of Cu", "r²SCAN": {"site_without_the_guest": {"neighbours": "12 Cu at a mean 2.53 Å", "Voronoi_volume_A3": 11.4}, "guest_to_neighbours_A": {"Cu": [2.57, 2.57, 2.57, 2.57, 2.57, 2.57, 2.57, 2.57, 2.57, 2.57, 2.57, 2.57]}, "guest_Voronoi_volume_A3": 12.0, "largest_move_of_the_host_A": 0.04, "guest_Bader_charge_e": -0.41, "guest_Hirshfeld_moment_muB": 0.0}, "PBEsol": {"guest_Hirshfeld_moment_muB": 0.0}, "RPBE": {"guest_Hirshfeld_moment_muB": 0.0}}], "at_the_interface": [{"form": "in place of Cu, 2.9 Å from the plane (the tightest site)", "such_places_per_nm2": 1.39, "r²SCAN": {"site_without_the_guest": {"neighbours": "12 Cu at a mean 2.52 Å", "Voronoi_volume_A3": 11.3}, "guest_to_neighbours_A": {"Cu": [2.54, 2.54, 2.54, 2.54, 2.54, 2.54, 2.58, 2.58, 2.58, 2.6, 2.6, 2.6]}, "guest_Voronoi_volume_A3": 11.9, "largest_move_of_the_host_A": 0.06, "guest_Bader_charge_e": -0.46, "guest_Hirshfeld_moment_muB": 0.0, "segregation_energy_eV": -0.05}, "RPBE": {"guest_Hirshfeld_moment_muB": 0.0}}, {"form": "in place of Cu, 2.9 Å from the plane", "such_places_per_nm2": 4.17, "r²SCAN": {"site_without_the_guest": {"neighbours": "12 Cu at a mean 2.53 Å", "Voronoi_volume_A3": 11.4}, "guest_to_neighbours_A": {"Cu": [2.52, 2.53, 2.56, 2.56, 2.56, 2.56, 2.57, 2.57, 2.58, 2.59, 2.59, 2.63]}, "guest_Voronoi_volume_A3": 12.0, "largest_move_of_the_host_A": 0.06, "guest_Bader_charge_e": -0.45, "guest_Hirshfeld_moment_muB": 0.0, "segregation_energy_eV": -0.03}}, {"form": "in place of Cu, 2.9 Å from the plane", "such_places_per_nm2": 4.17, "r²SCAN": {"site_without_the_guest": {"neighbours": "11 Cu at a mean 2.52 Å", "Voronoi_volume_A3": 11.9}, "guest_to_neighbours_A": {"Cu": [2.51, 2.54, 2.55, 2.56, 2.59, 2.6, 2.61, 2.61, 2.62, 2.63, 2.64]}, "guest_Voronoi_volume_A3": 13.0, "largest_move_of_the_host_A": 0.18, "guest_Bader_charge_e": -0.39, "guest_Hirshfeld_moment_muB": 0.0, "segregation_energy_eV": -0.02}}, {"form": "in place of Cu, 2.9 Å from the plane", "such_places_per_nm2": 4.17, "r²SCAN": {"site_without_the_guest": {"neighbours": "11 Cu at a mean 2.52 Å", "Voronoi_volume_A3": 12.1}, "guest_to_neighbours_A": {"Cu": [2.51, 2.53, 2.54, 2.56, 2.58, 2.59, 2.59, 2.6, 2.62, 2.62, 2.66]}, "guest_Voronoi_volume_A3": 13.0, "largest_move_of_the_host_A": 0.15, "guest_Bader_charge_e": -0.37, "guest_Hirshfeld_moment_muB": 0.0, "segregation_energy_eV": -0.01}}, {"form": "in place of Cu, 3.0 Å from the plane", "such_places_per_nm2": 4.17, "r²SCAN": {"site_without_the_guest": {"neighbours": "11 Cu at a mean 2.51 Å", "Voronoi_volume_A3": 11.7}, "guest_to_neighbours_A": {"Cu": [2.47, 2.54, 2.55, 2.55, 2.57, 2.57, 2.58, 2.59, 2.6, 2.61, 2.61]}, "guest_Voronoi_volume_A3": 12.5, "largest_move_of_the_host_A": 0.15, "guest_Bader_charge_e": -0.41, "guest_Hirshfeld_moment_muB": 0.0, "segregation_energy_eV": 0.02}}, {"form": "near a site of Cu, whose atom it has pushed into a hole, 1.0 Å from the plane", "such_places_per_nm2": 4.17, "r²SCAN": {"site_without_the_guest": {"neighbours": "1 N at a mean 1.92 Å and 7 Cu at a mean 2.64 Å", "Voronoi_volume_A3": 14.1}, "guest_off_that_site_A": 0.91, "guest_to_neighbours_A": {"N": [2.14], "Cu": [2.46, 2.5, 2.52, 2.56, 2.63, 2.64, 2.71, 2.79], "Al": [2.84, 3.08, 3.5]}, "guest_Voronoi_volume_A3": 13.1, "largest_move_of_the_host_but_for_the_pushed_atom_A": 0.83, "guest_Bader_charge_e": -0.14, "guest_Hirshfeld_moment_muB": 0.0, "segregation_energy_eV": 0.44}}, {"form": "in place of Cu, 1.0 Å from the plane (the roomiest site)", "such_places_per_nm2": 4.17, "r²SCAN": {"site_without_the_guest": {"neighbours": "1 N at a mean 1.92 Å and 7 Cu at a mean 2.64 Å", "Voronoi_volume_A3": 14.1}, "guest_to_neighbours_A": {"N": [2.09], "Cu": [2.43, 2.52, 2.56, 2.7, 2.73, 2.73, 2.79]}, "guest_Voronoi_volume_A3": 14.5, "largest_move_of_the_host_A": 0.12, "guest_Bader_charge_e": -0.09, "guest_Hirshfeld_moment_muB": 0.0, "segregation_energy_eV": 0.52}}], "lowest_form": {"segregation_energy_eV": {"r²SCAN": -0.05, "RPBE": -0.1}, "agreement": "In RPBE the interface binds the guest. In r²SCAN the value is within 0.05 eV of zero. They span 0.05 eV, or 50% of the largest."}, "cohesion": {"method": "The cell is parted between its two materials by 13 Å of vacuum, with a dipole correction, and relaxed. The change in the work of separation is the guest's energy on the faces less that in its lowest form at the interface (Rice and Wang's measure), so a positive one strengthens it and a negative one embrittles it. This is ideal brittle parting, with no plasticity, and it matters only as far as the guest gathers there. r²SCAN relaxed 9 of the potential's forms on the faces. Some places that would also draw an added Cu atom out of the perfect crystal aren't counted for an added guest. The two materials stay joined at the cell's second interface.", "lab_check": "This sort missed its lab check, of the sign of a guest's effect on adhesion. With the guest in the lowest form that counted on either face, r²SCAN (in some cases r²SCAN+rVV10) had the right sign in 12 of 13 cases where it lowers a measured adhesion, and in 6 of 11 where it raises one (3 of 11 before we found values on oxides' faces unsound, and stopped counting them). With the guest kept on the wire's face those were 9 of 13 and 9 of 11. Most of the measurements are loose, and a bare face can be far more reactive than a real one.", "doubts": ["Some of these results are doubtful; see the notes after them."], "with_the_guest_on_the_face_of_the_wire": {"form": "in place of Cu, 1.3 Å beneath the outermost plane of the face of Cu, though open to the vacuum", "r²SCAN": {"site_without_the_guest": {"neighbours": "11 Cu at a mean 2.66 Å", "Voronoi_volume_A3": 16.2}, "guest_off_that_site_A": 0.52, "guest_to_neighbours_A": {"Cu": [2.62, 2.62, 2.62, 2.65, 2.68, 2.72, 2.77, 2.78, 2.82, 3.04, 3.12, 3.14, 3.23]}, "largest_move_of_the_host_A": 0.26, "guest_Bader_charge_e": -0.31, "guest_Hirshfeld_moment_muB": 0.0, "change_in_work_function_eV": -0.01, "segregation_energy_eV": -0.35}, "PBEsol": {"guest_Hirshfeld_moment_muB": 0.0}, "RPBE": {"guest_Hirshfeld_moment_muB": 0.0}, "change_in_work_of_separation_eV_per_guest": {"r²SCAN": -0.3, "RPBE": -0.15}}, "with_the_guest_on_the_face_of_the_other_material": {"form": "added, 1.4 Å beyond the outermost plane of the face of AlN", "r²SCAN": {"guest_to_neighbours_A": {"N": [2.21, 2.21, 2.24], "Al": [2.71, 2.74, 2.74]}, "largest_move_of_the_host_A": 0.21, "guest_Bader_charge_e": 0.65, "guest_Hirshfeld_moment_muB": 1.16, "change_in_work_function_eV": -0.93}, "PBEsol": {"guest_Hirshfeld_moment_muB": 0.96}, "RPBE": {"guest_Hirshfeld_moment_muB": 1.04}}, "notes_on_the_results": {"doubts": ["Relaxed again without the guest, the host of the form on the Cu ends in another form, 0.58 eV below the clean parted cell in r²SCAN. The guest's energies there count from that host. If it takes that form only once the guest has gone, they're too high by as much.", "In r²SCAN, PBEsol and RPBE, on the faces, the cell without the guest is magnetic, and the guest can change its moments.", "The clean Cu parts more easily within itself, so this isn't where the joint would break, and its own atoms may also gain by staying on the other face.", "So its faces are metastable, and the value of a guest that disturbs them is unsure by up to about 1.5 eV."]}}, "structure": {"about": "The lowest form at the interface, relaxed in r²SCAN, in Å, from the guest outwards. The interface is normal to z.", "cell": [[8.849, 2.19, 0.0], [-6.321, 6.569, 0.0], [0.0, 0.0, 24.717]], "atoms": "Pd 0.00 0.00 0.00; Cu 2.54 0.03 0.01; Cu -1.24 -2.22 0.00; Cu -1.30 2.18 0.00; Cu 0.24 -1.54 2.01; Cu -1.45 0.58 2.01; Cu 1.22 0.97 2.01; Cu 1.28 0.75 -2.11; Cu 0.01 -1.49 -2.11; Cu -1.30 0.73 -2.11; Cu -2.60 -0.05 -0.02; Cu 1.25 2.28 -0.02; Cu 1.35 -2.23 -0.02; Cu 2.54 -1.44 -2.08; Cu -0.02 2.92 -2.08; Cu -2.52 -1.48 -2.08; Cu -2.50 -2.75 2.01; Cu -1.13 3.54 2.01; Cu 3.64 -0.79 2.01; N 0.41 -1.70 3.90; N -1.67 0.51 3.90; N 1.28 1.21 3.90; Cu -3.78 2.13 0.03; Cu 3.80 0.74 -2.06; Cu 2.53 2.93 -2.07; Cu 1.27 -3.66 -2.07; Cu -1.26 -3.66 -2.06; Cu -2.54 2.92 -2.06; Cu -3.80 0.72 -2.07; Cu 1.26 -0.72 -4.15; Cu -1.26 -0.72 -4.15; Cu 0.00 1.46 -4.15; Cu 3.81 -2.21 0.01; Cu -3.93 -0.69 2.02; Cu 1.36 3.75 2.02; Cu 2.57 -3.06 2.02; Al -1.27 -1.20 4.45; Al 1.69 -0.49 4.45; Al -0.40 1.71 4.45; Cu 5.03 -0.01 0.01; Cu 0.00 -2.92 -4.14; Cu 2.54 1.47 -4.14; Cu -2.53 1.47 -4.14; Cu -5.11 0.02 0.03; N -2.52 -2.43 3.91; N 3.38 -0.96 3.91; N -0.85 3.41 3.91; Al 0.81 -3.40 4.43; Al -3.35 1.01 4.43; Cu 2.52 -2.91 -4.13; Cu -3.78 -0.72 -4.13; Al 2.55 2.41 4.43; Cu 1.26 3.65 -4.13; Cu -2.52 -2.92 -4.13; Cu 3.79 -0.72 -4.13; Cu 5.05 -1.46 -2.07; Cu -1.27 3.65 -4.13; Cu -5.06 1.46 2.14; N -4.60 -0.21 3.82; N -3.82 2.70 3.82; Cu 0.00 0.00 -6.24; Al 3.79 -2.67 4.46; Al 4.65 0.26 4.46; N -1.27 -1.20 6.37; N 1.69 -0.49 6.37; N -0.41 1.71 6.37; Cu -6.28 2.23 0.03; Cu 6.33 -2.16 0.01; Cu -5.06 1.47 -4.13; Cu -1.26 -2.18 -6.21; Cu 2.52 0.01 -6.21; Cu -2.52 0.01 -6.21; Cu 1.26 -2.19 -6.21; Cu -1.26 2.19 -6.21; Cu 1.27 2.19 -6.21; Al 0.42 -1.70 6.95; Al -1.68 0.50 6.95; Al 1.28 1.22 6.95; N 0.84 -3.41 6.35; N -3.37 0.99 6.35; N 2.55 2.44 6.35; Cu 3.79 -2.19 -6.18; Cu -3.80 2.20 -6.19; Al -2.52 -2.42 6.96; Al 3.38 -0.96 6.96; Al -0.84 3.41 6.96; N 3.79 -2.67 6.37; N 4.64 0.26 6.37; N -6.73 1.91 3.82; Cu 5.06 0.01 -6.18; Cu -5.05 0.01 -6.19; Al 6.75 -1.95 4.46; Al -4.62 -0.23 6.96; Al -3.80 2.69 6.96; Cu 0.01 -1.46 -8.30; Cu -1.27 0.73 -8.30; Cu 1.27 0.75 -8.30; Cu -2.52 -1.45 -8.25; Cu 2.53 -1.45 -8.25; Cu 0.00 2.92 -8.25; N 0.42 -1.70 8.86; N -1.68 0.50 8.86; N 1.28 1.22 8.86; Cu -1.25 -3.65 -8.23; Cu -2.54 2.92 -8.23; Cu 3.80 0.75 -8.23; Cu -6.32 2.19 -6.19; Cu 6.33 -2.19 -6.18; Cu 1.27 -3.65 -8.26; Cu -3.79 0.74 -8.26; Cu 2.54 2.93 -8.26; N 6.75 -1.94 6.37; N -2.53 -2.42 8.87; N 3.38 -0.97 8.87; N -0.84 3.42 8.87; Al -1.26 -1.20 9.46; Al 1.69 -0.48 9.46; Al -0.41 1.71 9.46; Cu 5.06 -1.45 -8.20; Al -6.73 1.94 6.96; N -4.63 -0.23 8.87; N -3.79 2.69 8.87; Al 0.84 -3.40 9.47; Al -3.36 0.99 9.47; Al 2.54 2.44 9.47; Cu -1.25 -0.74 -10.41; Cu 1.29 -0.70 -10.41; Cu -0.02 1.48 -10.41; Al 3.80 -2.67 9.47; Al 4.64 0.25 9.47; Cu 0.00 -2.93 -10.37; Cu -2.53 1.48 -10.37; Cu 2.55 1.47 -10.37; Cu -2.52 -2.93 -10.25; Cu 3.81 -0.71 -10.25; Cu -1.27 3.67 -10.25; Cu -3.77 -0.73 -10.31; Cu 2.53 -2.89 -10.31; Cu 1.25 3.65 -10.31; N -6.74 1.95 8.87; N -1.26 -1.20 11.37; N 1.69 -0.49 11.37; N -0.40 1.71 11.37; Cu -5.05 1.47 -10.38; Al 6.75 -1.94 9.47; N 0.85 -3.40 11.38; N -3.36 0.98 11.38; N 2.53 2.44 11.38; Al 0.42 -1.70 12.01; Al -1.68 0.51 12.01; Al 1.28 1.22 12.01; N 4.63 0.25 11.39; N 3.80 -2.68 11.39; Al -2.53 -2.41 12.00; Al 3.36 -0.98 12.00; Al -0.82 3.41 12.00; Al -3.79 2.67 12.03; Al -4.64 -0.23 12.03; N 6.76 -1.93 11.39; Al -6.73 1.96 12.03"}, "notes_on_the_results": {"doubts": ["In PBEsol, at the interface, there's no value. Another form or spin state lies over 0.05 eV below r²SCAN's lowest there, in that method."]}, "run_times": ["relaxations with the learned potential PET-MAD, which propose the guest's sites, 3 runs (108 to 160 atoms): 156 to 542 s each on 16 vCPUs (AMD EPYC, Intel Xeon).", "r²SCAN relaxation, 14 runs (108 to 161 atoms): 95 to 811 s each on 8 vCPUs (AMD EPYC, AMD EPYC 9755, Intel Xeon 6975P-C, Intel Xeon Platinum 8375C, Intel Xeon Platinum 8488C).", "r²SCAN single point, with a search for lower electronic states, in the DFT code, 3 runs (108 to 160 atoms): 36 to 134 s each on one H200.", "PBEsol stresses of the perfect crystal, for its lattice, in the DFT code (1 atoms): 4 s on 16 vCPUs (AMD EPYC).", "PBEsol single point, with a search for lower electronic states, in the DFT code (108 atoms): 315 s on 16 vCPUs (AMD EPYC).", "PBEsol single point, with a search for lower electronic states, in the DFT code, 3 runs (108 to 160 atoms): 22 to 120 s each on one H200.", "RPBE stresses of the perfect crystal, for its lattice, in the DFT code (1 atoms): 5 s on 16 vCPUs (AMD EPYC).", "RPBE single point, with a search for lower electronic states, in the DFT code (108 atoms): 544 s on 16 vCPUs (Intel Xeon).", "RPBE single point, with a search for lower electronic states, in the DFT code, 7 runs (108 to 161 atoms): 30 to 154 s each on one H100.", "r²SCAN single point, with a search for lower electronic states, in the DFT code (160 atoms): 680 s on 16 vCPUs (AMD EPYC).", "r²SCAN single point, with a search for lower electronic states, in the DFT code, 14 runs (160 to 161 atoms): 48 to 154 s each on one H100.", "PBEsol single point, with a search for lower electronic states, in the DFT code, 6 runs (160 to 161 atoms): 30 to 122 s each on one H100.", "RPBE single point, with a search for lower electronic states, in the DFT code, 2 runs (160 atoms): 37 to 138 s each on one H200.", "r²SCAN relaxation (160 atoms): 32 s on one H200.", "r²SCAN relaxation, 14 runs (160 to 161 atoms): 24 to 51 s each on one H100."]}